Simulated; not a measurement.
{"formula": "La6PtBi2", "space_group": "P-62m", "property": "plasma frequency and Fermi velocity", "method": {"name": "r²SCAN+rVV10", "program": "The DFT code and BoltzTraP2 26.3.1", "known_error": "In our tests on 28 metals, its plasma frequencies missed the measured ones by 13% in the median and were mostly too high, most of all in the magnets Fe and FeSn, at 1.7 and 2.6 times the measured."}, "notes": ["BoltzTraP2 interpolated the bands from 798 irreducible k-points. The sums over the Fermi surface are at 300 K, without spin–orbit coupling. The plasma frequency is Drude's, unscreened. All electrons are taken to have one mean free path λ, which isn't calculated. Correlations that make electrons heavier are left out.", "These are the figures of the magnetic order that is given, and can change much with that order.", "The remaining notes are on the crystal's structure and ground state.", "r²SCAN+rVV10 can give a metal moments that are too large, or that the real one lacks, and can choose the wrong order."], "caution": "The crystal's structure or ground state is in some doubt; see the notes after the results.", "values": {"plasma_frequency_eV": 1.53, "rms_fermi_velocity_1e5_m_per_s": 2.16, "resistivity_times_mean_free_path_1e-16_ohm_m2": 49.3, "lowest_plasma_frequency_eV": 1.32, "highest_plasma_frequency_eV": 1.88, "resistivity_times_mean_free_path_along_best_axis_1e-16_ohm_m2": 34.7, "resistivity_times_mean_free_path_along_worst_axis_1e-16_ohm_m2": 62.5, "spin_polarisation_of_current_percent": -6}, "structure": {"cell": {"a": 8.876, "c": 4.258}, "sites": [["La", "3f", 0.4085, 0, 0], ["La", "3g", 0.7595, 0, 0.5], ["Pt", "1a", 0, 0, 0], ["Bi", "2d", "1/3", "2/3", 0.5]], "relaxed_in": "r²SCAN+rVV10", "starting_structure": "a calculated one from the Alexandria database"}, "ground_state": {"method": "r²SCAN+rVV10", "program": "dft", "energy_above_hull_meV_per_atom": 35, "magnetic_order": "ferrimagnetic", "kind_of_order_is_decided_in_this_method": false}, "notes_on_the_results": {"notes": ["The plasma frequency is 1.32 eV in the ab plane and 1.88 along c, with a root mean square of 1.53.", "The resistivity times λ is 62.5 × 10⁻¹⁶ Ω m² in the ab plane and 34.7 along c, with a harmonic mean of 49.3.", "The mean plasma frequency is 1.05 eV for the majority spin and 1.11 eV for the minority spin, which add in squares. In these sums the two spins have 0.23 and 0.39 states per eV and atom, with root-mean-square velocities of 2.43 and 1.98 × 10⁵ m/s. With one relaxation time, the current's spin polarisation is 6%, in favour of the minority spin.", "The remaining notes are on the crystal's structure and ground state.", "The magnetic order is undecided, since the lowest states are too close to rank with confidence.", "In its magnetic order, a distortion shifts atoms by up to 0.03 Å, which is averaged out in the structure that is given."]}, "run_times": {"this_property": ["r²SCAN+rVV10 single point with band energies, 7 runs (9 atoms, 432 k-points, spin-polarised): from 87 s (bands at 56 k-points) to 3.2 min (bands at 798 k-points) on 16 vCPUs (AMD EPYC), summing to 16 min.", "BoltzTraP2, band interpolation and Boltzmann transport, 4 runs (9 atoms): from 4 s (15 bands, 56 irreducible k-points) to 8 s (15 bands, 798 irreducible k-points) on 4 vCPUs (AMD EPYC), summing to 22 s.", "Together these used 4.2 vCPU-hours."]}}